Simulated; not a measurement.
{"formula": "Na3Ca2TeO6", "space_group": "C2/m", "property": "relaxed structure and formation energy", "method": {"name": "r²SCAN", "program": "dft", "known_error": "On oxides and halides in our tests, it missed measured formation enthalpies by 0.07 eV per atom and volumes by 1% on average. Its competing phases and elements may have used any of our builds. Put on one zero, their energies agreed within 0.13 meV per atom in nine of ten, but about one magnetic run in fifty ended in another state."}, "notes": ["A learned potential took the relaxation's first steps, and DFT finished it. No distortion of lower symmetry was looked for, except any that an order of spins or orbitals brings, so the crystal may be unstable against one.", "The values with spin–orbit coupling rest on a further run, with no atom moved and the spins started along c. All the others leave it out.", "The hull is built from a list of measured and predicted phases of these elements, in the same method. Most of those were relaxed by a learned potential and then loosely by DFT, which in a few left the potential's cell as it was.", "The states at the Fermi level are averaged over about 0.1 eV.", "A label such as Na1 counts that element's sites, in the structure's order.", "The formation energy is relative to bcc Na, fcc Ca, trigonal Te and O₂ molecules.", "Our list of phases has no other structure of this formula, so none was compared.", "Without a U, r²SCAN can turn an insulating oxide or halide with moments into a metal.", "r²SCAN can give a metal moments that are too large, or that the real one lacks, and can choose the wrong order."], "caution": "Some of these results are doubtful; see the notes after them.", "values": {"formation_energy_eV_per_atom": -2.099, "energy_above_hull_meV_per_atom": 90, "cohesive_energy_eV_per_atom": 4.32, "band_gap_eV": 0.0, "states_at_fermi_level_per_eV_per_atom": 0.14, "unenhanced_sommerfeld_coefficient_mJ_per_K2_per_mol_of_atoms": 0.33, "density_g_per_cm3": 3.88, "volume_Å3_per_atom": 13.28, "magnetic_order": "ferromagnetic", "kind_of_order_is_decided_in_this_method": false, "net_moment_μB_per_formula_unit": 0.88, "formation_energy_with_spin_orbit_eV_per_atom": -2.093, "band_gap_with_spin_orbit_eV": 0.0, "states_at_fermi_level_with_spin_orbit_per_eV_per_atom": 0.14, "dimensions_of_bonding": 3, "is_polar": false, "nearest_neighbours_Å": {"Te–O": 2.08, "Ca–O": 2.34, "Na–O": 2.39}, "neighbours": {"Na1": "6 O (4 at 2.41 and 2 at 2.66 Å) [NaO₆ octahedron, uneven bonds, angles 77 to 103°]", "Na2": "6 O (2 at 2.39, 2 at 2.40 and 2 at 2.67 Å) [NaO₆ octahedron, uneven bonds, angles 77 to 99°]", "Ca": "6 O (2 at 2.34, 2 at 2.35 and 2 at 2.36 Å) [CaO₆ octahedron, angles 77 to 97°]", "Te": "6 O (2 at 2.08 and 4 at 2.10 Å) [TeO₆ octahedron]", "O1": "1 Te at 2.08 Å, 2 Ca at 2.34 Å and 3 Na (2 at 2.39 and 1 at 2.66 Å)", "O2": "1 Te at 2.10 Å, 2 Ca at 2.35 and 2.36 Å and 3 Na (1 at 2.40, 1 at 2.41 and 1 at 2.67 Å)"}, "shortest_distances_of_other_pairs_Å": {"Na–Na": 3.24, "Ca–Ca": 3.34, "Na–Ca": 3.35}, "lowest_mixture_of_other_formulas": [{"formula": "Na4TeO5", "space_group": "P-1", "share_of_atoms": 0.573, "formation_energy_eV_per_atom": -1.699, "structure_is_from": "the Materials Project"}, {"formula": "CaO", "space_group": "Fm-3m", "share_of_atoms": 0.24, "formation_energy_eV_per_atom": -3.219, "structure_is_from": "the Materials Project"}, {"formula": "Ca3TeO6", "space_group": "P2_1/c", "share_of_atoms": 0.156, "formation_energy_eV_per_atom": -2.618, "structure_is_from": "the Materials Project"}, {"formula": "Na2Te", "space_group": "Fm-3m", "share_of_atoms": 0.031, "formation_energy_eV_per_atom": -1.128, "structure_is_from": "the Materials Project"}], "energy_above_that_mixture_meV_per_atom": 90}, "structure": {"cell": {"a": 5.793, "b": 10.04, "c": 5.816, "beta": 109.52}, "sites": [["Na", "2a", 0, 0, 0], ["Na", "4g", 0, 0.3388, 0], ["Ca", "4h", 0, 0.167, 0.5], ["Te", "2d", 0, 0.5, 0.5], ["O", "4i", 0.271, 0, 0.7105], ["O", "8j", 0.2214, 0.3504, 0.7168]], "relaxed_in": "r²SCAN", "before_relaxation": {"source": "a calculated one from the Alexandria database", "space_group": "C2/m", "cell": {"a": 5.854, "b": 10.152, "c": 5.915, "beta": 109.39}, "sites": [["Na", "2a", 0, 0, 0], ["Na", "4g", 0, 0.3403, 0], ["Ca", "4h", 0, 0.1671, 0.5], ["Te", "2d", 0, 0.5, 0.5], ["O", "4i", 0.2705, 0, 0.7086], ["O", "8j", 0.2204, 0.3509, 0.7151]]}}, "notes_on_the_results": {"notes": ["Through its 6 O, each Na shares edges with 6 Na, 4 Ca and 2 Te, and corners with 4 Ca and 2 Te. Through its 6 O, Ca shares edges with 6 Na, 3 Ca and 3 Te, and corners with 6 Na. Through its 6 O, Te shares edges with 6 Na and 6 Ca, and corners with 6 Na.", "The magnetic order is undecided, since no order with opposed spins was tried.", "Its Fermi level lies about 0.9 eV above a gap of about 1.9 eV, with 1 electron between them for every 12 atoms, and about 0.6 eV below a gap of about 2.4 eV, with 1 hole between them for every 12 atoms.", "By the formula's charges, its Te has a partly filled s shell, so in the real crystal those ions may split into two valences, and have no moments. In our tests the lowest forms of BaBiO₃, SrBiO₃ and BiO₂ had two Bi sites and no moments."]}, "run_times": {"relaxation_and_ground_state": ["The learned potential PET-MAD, first guess at the structure, which DFT may not use (12 atoms): 14 s on 4 vCPUs (AMD EPYC).", "r²SCAN single point, 4 runs (12 atoms): from 13 s (4×4×4 k-mesh, spin-polarised) to 24 s (5×5×5 k-mesh, spin-polarised, light settings) on 4 vCPUs (Intel Xeon), summing to 76 s.", "r²SCAN single point, 2 runs (12 atoms, 576 k-points): 12 s and 37 s (spin-polarised) on 16 vCPUs (Intel Xeon).", "r²SCAN relaxation, 2 runs (12 atoms, 294 k-points, 5 steps): 17 s and 21 s (spin-polarised) on 16 vCPUs (Intel Xeon).", "r²SCAN single point with band energies, 3 runs (12 atoms, 576 k-points, spin-polarised): from 23 s (bands at 15 k-points) to 30 s (bands at 428 k-points) on 16 vCPUs (Intel Xeon), summing to 79 s.", "r²SCAN single point with density of states (12 atoms, 5×5×5 k-mesh, 10×10×10 k-mesh for the density of states, spin-polarised): 25 s on 16 vCPUs (Intel Xeon).", "r²SCAN+SOC single point with density of states (12 atoms, 5×5×5 k-mesh, 10×10×10 k-mesh for the density of states): 2.0 min on 16 vCPUs (Intel Xeon).", "Together these used 89 vCPU-minutes."]}}